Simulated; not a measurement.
{"formula": "BaAu2F8", "space_group": "I422", "property": "Mössbauer parameters", "of": {"nucleus": "197Au"}, "method": {"name": "r²SCAN", "program": "dft", "known_error": "Those of linear gold(I) were 11 to 38% too small, and those of square-planar gold(III) up to 1.9 mm/s off, most of all where the measured one is near zero."}, "notes": ["Spin–orbit coupling is left out, which can move the gradients at and beside Au. In our tests it moved some heavy elements' by next to nothing, and Bi's in Bi₂Se₃ by over half.", "The remaining notes are on the crystal's structure and ground state.", "In our tests on compounds of Rh, Ir, Pd, Pt or Au with oxygen or a halogen, the gap in r²SCAN was typically 30 to 50% narrower than HSE06's, which may itself be too wide.", "With spin–orbit coupling a gap in r²SCAN is usually too narrow, so it needn't be nearer the real one than the gap without."], "caution": "The crystal's structure or ground state is in some doubt; see the notes after the results.", "structure": {"cell": {"a": 5.823, "c": 11.927}, "sites": [["Ba", "2a", 0, 0, 0], ["Au", "4d", 0, 0.5, 0.25], ["F", "16k", 0.163, 0.3303, 0.8643]], "relaxed_in": "r²SCAN", "starting_structure": "a calculated one from the Alexandria database"}, "values": {"sites": {"Au": {"isomer_shift_mm_per_s": null, "quadrupole_splitting_mm_per_s": -2.22, "Vzz_1e21_V_per_m2": -20.9, "asymmetry": 0.0, "Vzz_axis": "at right angles to c"}}}, "ground_state": {"method": "r²SCAN", "program": "dft", "energy_above_hull_meV_per_atom": 23, "magnetic_order": "none"}, "notes_on_the_results": {"notes": ["The parameters are for atoms at rest. Velocities are for the γ ray of 77.3 keV. The splitting has the sign of eQVzz, for the ground level's tabulated quadrupole moment Q of +547 mb (Stone, IAEA, INDC(NDS)-0833, 2021).", "At Au the isomer shift comes out as −0.61 mm/s.", "By Löwdin's projections in the DFT code, Au's d orbitals hold 8.82 electrons, and dxy + dx²−y² − (dxz + dyz)/2 − dz² is −0.91, with z along the axis of Vzz. These counts move charge from anions to cations, so they compare only between sites with like neighbours, and to about 0.03 electron. A positive imbalance makes Vzz more positive, but uneven p orbitals, which aren't counted, often outweigh it.", "The isomer shift is against a source in Pt, from the density at the nucleus by a straight line that is fitted to the measured shifts of 12 sites. It misses those by nearly a fifth of their range, so the shift isn't given as a value.", "The remaining notes are on the crystal's structure and ground state.", "The crystal lies 23 meV per atom above another structure of this formula, a measured one (COD 1510360) in space group I-4."]}, "run_times": {"this_property": ["r²SCAN single point with electric field gradients (11 atoms, 200 k-points): 22 s on 4 vCPUs (Intel Xeon).", "r²SCAN single point (11 atoms, 200 k-points): 15 s on 4 vCPUs (AMD EPYC).", "Together these used 2.5 vCPU-minutes."]}}